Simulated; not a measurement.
{"what": "the Hf 4f XPS line, atom by atom", "series": ["the Hf 4f line in this stack, by the atom's bonds and depth, with typical atoms of the commonest and the most unlike bondings"], "stack": "orthorhombic Hf₀.₅Zr₀.₅O₂ between W(001) electrodes", "model": "The clean cell has 258 atoms and an area of 133 Å², with sides of 11.4 and 11.7 Å. It repeats the electrode and the oxide with no vacuum, so it's a shorted capacitor with two interfaces, whose outer planes of metal are 18.3 Å apart. The electrode is 6 atomic planes of bcc W(001). It's strained by +3.0% and −1.2% in the plane, to fit the oxide, which has r²SCAN's lattice. The oxide has its exact formula, with no further oxygen for the electrode. Its interior is polarised across the layers, from interface 2 towards interface 1, and its planes of Hf and Zr alternate. From interface 1 to 2, its planes of 10 cations have 10, 20, 20, 20, 20, 18 and 12 O atoms before, between and after them. At interface 2 the electrode has drawn O outwards, so that the oxide's outer layers there are rebuilt and have O vacancies of their own. The learned potential PET-MAD annealed its faces from 2200 K, with springs that kept the electrode whole and the layers from mixing. r²SCAN took the lowest of 3 such stacks, tried 14 local disturbances on it (none of the last round lowered it by over 0.06 eV), and relaxed its atoms and period. It is one model, and a real interface has many structures.", "method": "XPS binding energies by ΔSCF in VASP 6.6.1, with plane waves to 420 eV and PAW potentials, in the meta-GGA r²SCAN, the meta-GGA LAK and the GGA PBEsol, each self-consistent. A binding energy is the total energy with one core electron taken from one atom, less the ground state's, with the atoms held. The valence electrons relax about the hole. The hole is spherical and has no spin, and the other core electrons are frozen, so there are no multiplets, spin–orbit splittings, satellites or widths. The structures were relaxed beforehand in our DFT code's r²SCAN. The runs have the one k-point (¼, ¼, 0), 0.2 eV of Gaussian smearing and no spin. The electron goes to the Fermi level, so the cell stays neutral. The hole's periodic images are removed by this study's own model of a Gaussian charge between grounded plates, with the oxide's calculated optical permittivity. The metal's electrons screen the hole, partly on its own atom, whose gain is counted in the bands within about 1 eV of the Fermi level. Holes are made only in the metal and within about 5.5 Å of it, since in so small a cell a further one and its images can pull the oxide's conduction band down to the Fermi level. The PAW files are Hf_sv_GW, O, W_sv_GW and Zr_sv. Where mixing didn't settle, a run went on by direct minimisation, and any error from FEXCP is that first try's.", "known_errors": "Against measurements, this study's HSE06 values (r²SCAN's at metals) were off on average by 0.32 eV (28.4%) in 55 shifts of atoms at interfaces or defects (with the right sign in 50 of the 51 of 0.3 eV or more), 0.33 eV (12.1%) in 16 shifts between layers (with the right sign in 16 of the 16 of 0.3 eV or more) and 0.42 eV (42% of a typical shift of 1 eV) in 38 lines counted from another element's or from a metal's Fermi level. Our marks are 25% with nine right signs in ten for each of the first two groups, and 0.5 eV for the third. By those, the first misses. Without GeO₂'s values, whose miss led us to change Ge's PAW file, the first group was 0.29 eV (26.6%) off, and the first misses. 49 more measured values have no calculated one. A measured peak's assignment to a bonding is itself often inferred, and some were measured on another shell, as Ga's and Ge's 3d. As a test of the frozen core, HSE06's shifts between gas molecules were set against all-electron ΔSCF in PySCF: Hf 4f was, on average over 3 shifts, 0.29 eV (21%) too large. The oxide's binding energies include this model's interface dipole, and are probably too high: against 18 measurements, such stacks' barriers for electrons in our DFT code's HSE06 were 0.8 eV off on average (25%) with oxidised interfaces and 1.3 eV (42%) with stoichiometric ones, mostly too low. In r²SCAN, in two stacks on Ru, a 4 × 4 mesh of k-points lowered the metal's line by 0.12 to 0.13 eV, which can be most of a metal atom's shift, and six of the oxide's by up to 0.06 eV (6% of a shift of 1 eV). In four stacks, twice the area moved eight of the oxide's lines by −0.07 to +0.12 eV. It raised most those whose hole draws part of an electron into the oxide, as happens where the barrier is low. ", "notes": ["No value is given where the hole and its periodic images pull an empty level of the oxide down to the Fermi level, and so draw electrons from the metal, which sudden photoemission need not do. That is so in r²SCAN, LAK and PBEsol for Hf211 and Hf216.", "A hole within 3.5 Å of the metal can take much of an electron from it. Its value is then that of this well-screened state, which lies up to about 1 eV under the poorly screened one, may hold only part of the line's intensity, and doesn't count in a mean line. That is so in r²SCAN, LAK and PBEsol for Hf90, Hf95, Hf93 and Hf92."], "conventions": "A shift is positive where the binding energy is higher, and counts from a layer's mean line in the clean stack: Hf 4f from that of the orthorhombic Hf₀.₅Zr₀.₅O₂. A mean line is that of the layer's regular inner atoms, with their mean initial state and the mean screening of up to three of them. In the oxide they are those 3 to 5.5 Å from the metal, which screens them more than it would a thick film, and so unevenly that this zero is uncertain by a few tenths of an eV. A shift's initial-state part is that of the core's Kohn–Sham level in the ground state, and its final-state part is the rest, which comes from how the hole is screened. Each binding energy is calculated as a difference from the same line in a gas. A shift uses no measured value. Bader charges are our DFT code's, in r²SCAN, without the hole. Atoms keep their numbers in the clean stack. A depth counts from the plane that divides two layers, which an interface's own atoms can lie on either side of.", "mean_lines": [{"line": "Hf 4f", "layer": "orthorhombic Hf₀.₅Zr₀.₅O₂", "inner_atoms": 2, "of_which_a_hole_counts_in_the_mean": 0, "shift_eV": "the zero", "standard_deviation_of_their_initial_state_shifts_in_PBEsol_eV": 0.29}], "atoms_with_a_hole": [{"atom": "Hf90", "place": "2.0 Å into the orthorhombic Hf₀.₅Zr₀.₅O₂ from the electrode's outer plane at interface 1", "bonds_angstrom": {"O81": 2.064, "O79": 2.112, "O106": 2.201, "O101": 2.216, "O80": 2.267, "W74": 3.369, "W58": 3.47}, "bader_charge": 2.23, "Hf 4f binding energy from the Fermi level, less that of gaseous HfF₄ from the vacuum, eV": {"r²SCAN": -9.61, "LAK": -9.55, "PBEsol": -9.42}, "its_gain_of_electrons_with_the_hole_in_r²SCAN": 0.48}, {"atom": "Hf94", "place": "2.2 Å into the orthorhombic Hf₀.₅Zr₀.₅O₂ from the electrode's outer plane at interface 1", "bonds_angstrom": {"O84": 2.031, "O85": 2.067, "O100": 2.124, "O113": 2.147, "W71": 3.182, "W72": 3.39}, "bader_charge": 2.19, "Hf 4f binding energy from the Fermi level, less that of gaseous HfF₄ from the vacuum, eV": {"r²SCAN": -9.35, "LAK": -9.25, "PBEsol": -9.2}, "its_gain_of_electrons_with_the_hole_in_r²SCAN": 0.21}, {"atom": "Hf95", "place": "2.5 Å into the orthorhombic Hf₀.₅Zr₀.₅O₂ from the electrode's outer plane at interface 1", "bonds_angstrom": {"O104": 2.079, "O107": 2.133, "O114": 2.147, "O87": 2.239, "W71": 2.801}, "bader_charge": 2.02, "Hf 4f binding energy from the Fermi level, less that of gaseous HfF₄ from the vacuum, eV": {"r²SCAN": -9.47, "LAK": -9.39, "PBEsol": -9.28}, "its_gain_of_electrons_with_the_hole_in_r²SCAN": 0.69}, {"atom": "Hf93", "place": "2.5 Å into the orthorhombic Hf₀.₅Zr₀.₅O₂ from the electrode's outer plane at interface 1", "bonds_angstrom": {"O81": 2.074, "O85": 2.12, "O82": 2.152, "O112": 2.153, "O102": 2.159, "O105": 2.215, "W66": 3.666}, "bader_charge": 2.59, "Hf 4f binding energy from the Fermi level, less that of gaseous HfF₄ from the vacuum, eV": {"r²SCAN": -8.73, "LAK": -8.58, "PBEsol": -8.71}, "its_gain_of_electrons_with_the_hole_in_r²SCAN": 0.65}, {"atom": "Hf92", "place": "2.6 Å into the orthorhombic Hf₀.₅Zr₀.₅O₂ from the electrode's outer plane at interface 1", "bonds_angstrom": {"O82": 2.068, "O103": 2.185, "O83": 2.187, "O99": 2.206, "O111": 2.214, "O114": 2.251}, "bader_charge": 2.4, "Hf 4f binding energy from the Fermi level, less that of gaseous HfF₄ from the vacuum, eV": {"r²SCAN": -8.93, "LAK": -8.84, "PBEsol": -8.81}, "its_gain_of_electrons_with_the_hole_in_r²SCAN": 0.55}, {"atom": "Hf216", "place": "5.5 Å into the orthorhombic Hf₀.₅Zr₀.₅O₂ from the electrode's outer plane at interface 2", "bonds_angstrom": {"O235": 1.94, "O206": 2.08, "O226": 2.113, "O198": 2.168, "O205": 2.236, "O236": 2.395, "O195": 2.499}, "bader_charge": 2.7}, {"atom": "Hf211", "place": "5.4 Å into the orthorhombic Hf₀.₅Zr₀.₅O₂ from the electrode's outer plane at interface 2", "bonds_angstrom": {"O200": 2.047, "O228": 2.068, "O194": 2.142, "O220": 2.208, "O199": 2.224, "O223": 2.295, "O190": 2.41}, "bader_charge": 2.74}], "PBEsol's initial-state shifts of all the Hf atoms, with no hole": [{"layer": "orthorhombic Hf₀.₅Zr₀.₅O₂", "bonded_to": "five O", "atoms": 1, "mean_eV": -0.28}, {"layer": "orthorhombic Hf₀.₅Zr₀.₅O₂", "bonded_to": "six O", "atoms": 5, "mean_eV": -0.19, "range_eV": [-0.34, -0.1]}, {"layer": "orthorhombic Hf₀.₅Zr₀.₅O₂", "bonded_to": "seven O", "atoms": 20, "mean_eV": -0.04, "range_eV": [-0.46, 0.29]}, {"layer": "orthorhombic Hf₀.₅Zr₀.₅O₂", "bonded_to": "six O and one W", "atoms": 1, "mean_eV": -0.04}, {"layer": "orthorhombic Hf₀.₅Zr₀.₅O₂", "bonded_to": "five O and two W", "atoms": 1, "mean_eV": -0.6}, {"layer": "orthorhombic Hf₀.₅Zr₀.₅O₂", "bonded_to": "four O and one W", "atoms": 1, "mean_eV": -0.25}, {"layer": "orthorhombic Hf₀.₅Zr₀.₅O₂", "bonded_to": "four O and two W", "atoms": 1, "mean_eV": -0.49}], "median minutes for one hole on 32 CPUs, with each functional starting from the last one's orbitals": {"PBEsol": 20.2, "r²SCAN": 9.1, "LAK": 18.1}, "run_times": ["single points of the ground state in VASP, in PBEsol, then r²SCAN, then LAK (258 atoms): 1,682 s on 32 vCPUs (AMD EPYC).", "single points with a core hole in VASP, in PBEsol, then r²SCAN, then LAK, 7 runs (258 atoms): 1,312 to 6,327 s each on 32 vCPUs (AMD EPYC, Intel Xeon)."]}